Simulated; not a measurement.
{"formula": "SrCo2F6", "space_group": "P-31m", "property": "relaxed structure and formation energy", "method": {"name": "r²SCAN+U (U = 2.3 eV on Co)", "program": "dft", "known_error": "On oxides and halides with a U in our tests, it missed measured formation enthalpies by 0.03 eV per atom and volumes by 1% on average. Its competing phases and elements may have used any of our builds. Put on one zero, their energies agreed within 0.13 meV per atom in nine of ten, but about one magnetic run in fifty ended in another state."}, "notes": ["A learned potential took the relaxation's first steps, and DFT finished it. No distortion of lower symmetry was looked for, except any that an order of spins or orbitals brings, so the crystal may be unstable against one.", "The hull is built from a list of measured and predicted phases of these elements, in the same method. Most of those were relaxed by a learned potential and then loosely by DFT, which in a few left the potential's cell as it was.", "The energies of the metals with a U, and of O₂, F₂ and Cl₂, each have a shift that is fitted to measured formation enthalpies.", "In our tests on fluorides of Cr and Co, the method favoured the metal's higher valence by about 0.2 eV per metal atom, which bears on the energy above the hull.", "The formation energy is relative to fcc Sr (ferromagnetic in r²SCAN, unlike the real metal; the moments lower that metal by about 8 meV per Sr atom), Co's fitted energy and F₂'s fitted energy.", "Our list of phases has no other structure of this formula, so none was compared.", "In our tests on five chlorides and bromides, the gap in r²SCAN with a U was up to 1.5 eV too narrow. We have tested no fluoride, whose gap may be several eV too narrow.", "r²SCAN+U can choose the wrong magnetic order, or give one to a crystal that really has none."], "caution": "Some of these results are doubtful; see the notes after them.", "values": {"formation_energy_eV_per_atom": -2.967, "energy_above_hull_meV_per_atom": 27, "band_gap_eV": 3.97, "gap_is_direct": true, "least_direct_gap_eV": 3.97, "density_g_per_cm3": 4.11, "volume_Å3_per_atom": 14.34, "magnetic_order": "ferromagnetic", "kind_of_order_is_decided_in_this_method": false, "net_moment_μB_per_formula_unit": 6.0, "dimensions_of_bonding": 3, "is_polar": false, "nearest_neighbours_Å": {"Co–F": 2.05, "Sr–F": 2.43}, "neighbours": {"Sr": "6 F at 2.43 Å [SrF₆ octahedron, angles 86 to 94°]", "Co": "6 F at 2.05 Å [CoF₆ octahedron, angles 81 to 94°]", "F": "2 Co at 2.05 Å (99° apart) and 1 Sr at 2.43 Å"}, "shortest_distances_of_other_pairs_Å": {"Co–Co": 3.1}, "lowest_mixture_of_other_formulas": [{"formula": "CoF2", "space_group": "P4_2/mnm", "share_of_atoms": 0.667, "formation_energy_eV_per_atom": -2.363, "structure_is_from": "the Materials Project"}, {"formula": "SrF2", "space_group": "Fm-3m", "share_of_atoms": 0.333, "formation_energy_eV_per_atom": -4.254, "structure_is_from": "the Materials Project"}], "energy_above_that_mixture_meV_per_atom": 27}, "structure": {"cell": {"a": 5.37, "c": 5.166}, "sites": [["Sr", "1a", 0, 0, 0], ["Co", "2d", "1/3", "2/3", 0.5], ["F", "6k", 0.358, 0, 0.2881]], "relaxed_in": "r²SCAN+U (U = 2.3 eV on Co)", "before_relaxation": {"source": "a calculated one from the Alexandria database", "space_group": "P-31m", "cell": {"a": 5.418, "c": 5.228}, "sites": [["Sr", "1a", 0, 0, 0], ["Co", "2d", "1/3", "2/3", 0.5], ["F", "6k", 0.3587, 0, 0.2875]]}}, "notes_on_the_results": {"notes": ["Through its 6 F, Sr shares corners with 12 Co. Through its 6 F, Co shares edges with 3 Co, and corners with 6 Sr.", "The relaxed crystal is itself among the listed phases, one from Alexandria.", "The magnetic order is undecided, since the lowest states are too close to rank with confidence.", "Occupations of the d shells' natural orbitals, out of 1 for each spin, with U = 2.3 eV on Co: Co, majority 1.00 × 5 and minority 1.00 × 2, 0.09 × 2, 0.03.", "The electrons with a U may settle in several states, and this is the lowest that a search found in this cell.", "The band gap is direct, at Γ. Both edges of the gap belong to the minority spin."]}, "run_times": {"relaxation_and_ground_state": ["The learned potential PET-OMat, first guess at the structure, which DFT may not use (9 atoms): 8 s on 4 vCPUs (Intel Xeon).", "r²SCAN+U single point, 18 runs: from 5 s (9 atoms, 81 k-points, light settings) to 20 s (9 atoms, 392 k-points, spin-polarised) on 4 vCPUs (AMD EPYC), summing to 3.2 min.", "r²SCAN+U single point, 2 runs (spin-polarised): 8 s (18 atoms, 196 k-points) and 14 s (36 atoms, 24 k-points, light settings) on 16 vCPUs (AMD EPYC).", "r²SCAN+U search for the lowest filling of the orbitals, 2 runs (9 atoms, 3×3×3 k-mesh, spin-polarised, light settings): 5 to 9 s each on 4 vCPUs (AMD EPYC).", "r²SCAN+U relaxation (9 atoms, 81 k-points, spin-polarised, 6 steps): 16 s on 4 vCPUs (AMD EPYC).", "r²SCAN+U single point with band energies (9 atoms, 392 k-points, bands at 66 k-points, spin-polarised): 10 s on 16 vCPUs (AMD EPYC).", "r²SCAN+U single point with band energies (9 atoms, 392 k-points, bands at 3 k-points, spin-polarised): 16 s on 4 vCPUs (AMD EPYC).", "Together these used 25 vCPU-minutes."]}}